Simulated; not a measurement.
{"formula": "SrLa4ON4", "space_group": "I4/m", "property": "Seebeck coefficient against doping and temperature", "of": {"carriers": "holes"}, "method": {"name": "Boltzmann equation at a constant relaxation time, on HSE06's bands with spin–orbit coupling", "program": "The DFT code and BoltzTraP2 26.3.1", "known_error": "In our tests on 16 doped crystals with gaps under 1 eV in r²SCAN, it missed 66 measured coefficients by 20 μV/K in the median, and nine in ten by under 70. Our tests had bands that were fitted to HSE06's levels at fewer k-points."}, "notes": ["Each mass is that of one parabolic band with as many holes and the same conductivity or Seebeck coefficient.", "While one sign of carrier conducts, the coefficient depends on how the relaxation time changes with energy, and not on its length. The second set of values has scattering in proportion to the density of states, which in doped crystals missed measurements by more, nearly always falling short, and sometimes had the wrong sign.", "Doping only moves the Fermi level in the static crystal's bands, which is crude at 10²¹ per cm³. Phonon drag and polarons are left out, and whether the crystal can be so doped or so heated isn't calculated."], "caution": "Some of these results are doubtful; see the notes after them.", "values": {"net_doping_per_cm3": [1e+18, 1e+19, 1e+20, 1e+21], "seebeck_coefficient_microvolt_per_K": {"300 K": [628, 431, 243, 74], "600 K": [717, 518, 322, 139], "900 K": [752, 574, 377, 191]}, "seebeck_coefficient_with_scattering_by_density_of_states_microvolt_per_K": {"300 K": [540, 344, 171, 56], "600 K": [657, 459, 266, 89], "900 K": [619, 509, 313, 124]}, "seebeck_coefficient_by_axis_microvolt_per_K": {"a": {"300 K": [574, 377, 190, 75], "600 K": [698, 500, 308, 160], "900 K": [662, 578, 384, 208]}, "c": {"300 K": [638, 440, 251, 74], "600 K": [719, 521, 324, 137], "900 K": [763, 574, 376, 189]}}, "conductivity_over_relaxation_time_1e18_per_ohm_m_s": {"300 K": [0.033, 0.33, 3.2, 27], "600 K": [0.028, 0.28, 2.8, 25], "900 K": [0.024, 0.24, 2.3, 21]}, "conductivity_over_relaxation_time_by_axis_1e18_per_ohm_m_s": {"a": {"300 K": [0.0075, 0.074, 0.64, 3.2], "600 K": [0.0046, 0.046, 0.44, 3.6], "900 K": [0.0041, 0.038, 0.37, 3.4]}, "c": {"300 K": [0.084, 0.84, 8.3, 76], "600 K": [0.075, 0.75, 7.4, 67], "900 K": [0.064, 0.64, 6.3, 57]}}, "undoped_seebeck_coefficient_microvolt_per_K": {"600 K": -422, "900 K": -341}, "undoped_seebeck_coefficient_with_scattering_by_density_of_states_microvolt_per_K": {"600 K": -966, "900 K": -685}, "undoped_seebeck_coefficient_by_axis_microvolt_per_K": {"a": {"600 K": -1056, "900 K": -760}, "c": {"600 K": 111, "900 K": 44}}, "undoped_conductivity_over_relaxation_time_1e18_per_ohm_m_s": {"600 K": 4.3e-05, "900 K": 0.0056}, "undoped_conductivity_over_relaxation_time_by_axis_1e18_per_ohm_m_s": {"a": {"600 K": 2.9e-05, "900 K": 0.004}, "c": {"600 K": 7e-05, "900 K": 0.0087}}, "undoped_carriers_of_each_sign_per_cm3": {"600 K": 480000000000000.0, "900 K": 6.7e+16}, "fermi_level_below_the_valence_band_top_eV": {"300 K": [-0.12, -0.05, 0.01, 0.12], "600 K": [-0.3, -0.18, -0.06, 0.1], "900 K": [-0.51, -0.33, -0.15, 0.06]}, "conductivity_mass_in_electron_masses": {"300 K": [0.85, 0.85, 0.88, 1.0], "600 K": [1.0, 1.0, 1.0, 1.1], "900 K": [1.2, 1.2, 1.2, 1.3]}, "seebeck_mass_in_electron_masses": {"300 K": [2.8, 2.9, 3.0, 2.5], "600 K": [2.8, 2.8, 2.8, 2.7], "900 K": [2.9, 2.9, 2.9, 3.0]}, "highest_power_factor_over_relaxation_time_1e10_W_per_m_K2_s": {"300 K": 24, "600 K": 48, "900 K": 78}, "doping_at_that_power_factor_per_cm3": {"300 K": 3e+20, "600 K": 7e+20, "900 K": 1e+21}, "seebeck_coefficient_at_that_power_factor_microvolt_per_K": {"300 K": 156, "600 K": 161, "900 K": 191}, "gap_of_these_bands_eV": 1.31}, "structure": {"cell": {"a": 8.378, "c": 5.26}, "sites": [["Sr", "2a", 0, 0, 0], ["La", "8h", 0.1967, 0.3998, 0], ["O", "2b", 0, 0, 0.5], ["N", "8h", 0.1035, 0.6848, 0]], "relaxed_in": "r²SCAN", "starting_structure": "a calculated one, made by putting other elements into a structure from the Materials Project or the Crystallography Open Database and relaxing it with the learned potential PET-OMat"}, "ground_state": {"method": "r²SCAN", "program": "dft", "energy_above_hull_meV_per_atom": 20, "magnetic_order": "none"}, "notes_on_the_results": {"notes": ["HSE06's levels were calculated at every k-point. A rough fit to them, from r²SCAN's bands, served only to choose the first of those k-points.", "The bands have a gap of 1.31 eV, against a gap of 0.76 eV in r²SCAN with spin–orbit coupling. HSE06 places f bands only roughly, so these results would be unreliable if the narrow f bands of La lay near a band edge, which this calculation doesn't tell.", "Within 0.3 eV of their top, the valence bands have maxima at the zone-boundary point k = (0.5, 0.5, 0) (2 valleys), at the zone-boundary point k = (1, 0, 0) (one valley, 0.14 eV lower), at the zone-boundary point k = (0.5, 0.5, 0) (2 valleys, 0.17 eV lower), at a point near k = (0.38, 0.52, 0) (4 valleys, 0.24 eV lower) and further off at other points. Here k is in the reciprocal axes of the conventional cell. Valleys with a barrier of under 15 meV between them count as one. Where two bands cross, the interpolation can make the crossing look like a valley.", "The sums count the calculated bands' states within 1.2 eV of the band edges, with BoltzTraP2's limit on the Fermi function's argument (fd._FD_XMAX) set to 60. For the second set, our script finds the mean squared velocity at each energy in bins of 0.005 meV, on up to eight randomly shifted k-meshes.", "BoltzTraP2 interpolated the bands from 293 k-points that symmetry leaves distinct, and misses further points near the edges by about 1 meV. As a check, the sums were repeated with those further points in the interpolation, with other random shifts. That changes the given tables of Seebeck coefficients and conductivities by 1% or less, with a coefficient's size taken as at least 86 μV/K and at most 500.", "The undoped crystal's own electrons and holes change the coefficient by 10 μV/K or more up to 10¹⁸ per cm³ at 900 K, and the second set's often at heavier doping and lower temperature too. Those values hang on the gap, and on giving electrons and holes the same relaxation time.", "The undoped values hang on the gap, and the coefficient above all on the assumption that electrons and holes have the same relaxation time. At 600 and 900 K they hold only for a perfect crystal, since a real one's defects can outnumber so few carriers. At 300 K so few carriers cross the gap that they aren't given.", "The values without an axis are for grains of all orientations side by side. It can conduct under 5% as well in the plane of a and b as it does at best, so the coefficient there is of little use, and a few carriers of the other sign can set it.", "The highest power factor is sought among the dopings of 10¹⁷ to 10²¹ per cm³ that give the coefficient the carriers' own sign, and leave the Fermi level within 0.5 eV of the gap. At 900 K it is still rising at one of those limits.", "The remaining notes are on the crystal's structure and ground state.", "At its size, the gap in r²SCAN is typically 20 to 40% too narrow, by our tests, and can be under half the real one."]}, "run_times": {"this_property": ["r²SCAN+SOC single point with band energies, 6 runs (10 atoms, 96 k-points): from 10 s (bands at 9 k-points) to 41 s (bands at 149 k-points) on 16 vCPUs (AMD EPYC), summing to 2.0 min.", "Gaussian-process model of a hybrid's correction to the bands, 4 runs: 1 to 3 s each on 4 vCPUs (AMD EPYC), summing to 8 s.", "HSE06+SOC single point with band energies, 3 runs (10 atoms, 45 k-points, light settings): from 87 s (bands at 18 k-points) to 87 s (bands at 12 k-points) on 16 vCPUs (AMD EPYC), summing to 4.3 min.", "HSE06+SOC single point with band energies, 3 runs (10 atoms, 45 k-points, light settings): from 6.9 min (bands at 117 k-points) to 19 min (bands at 116 k-points) on 16 vCPUs (Intel Xeon), summing to 40 min.", "BoltzTraP2, band interpolation and Boltzmann transport, 2 runs (10 atoms, 11 bands): 17 s (321 irreducible k-points) and 18 s (293 irreducible k-points) on 4 vCPUs (AMD EPYC).", "BoltzTraP2, band interpolation and search for valleys (10 atoms, 11 bands, 293 irreducible k-points): 5 s on 4 vCPUs (AMD EPYC).", "Together these used 13 vCPU-hours."]}}